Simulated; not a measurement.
{"formula": "VBO3", "space_group": "R-3c", "property": "barrier to an ion's migration", "of": {"ion": "V", "charge": 3, "mechanism": "interstitial", "path": "the easiest that leads in all three directions"}, "method": {"name": "r²SCAN+U (U = 1 eV on V) in a supercell, on paths from nudged elastic bands in the learned potential PET-OMat", "program": "The DFT code, with UPET 0.3.1 and ASE 3.30 for the paths", "known_error": "For insulators' own interstitials we have compared only four barriers with measurements, and plain r²SCAN was 0.2 to 0.4 eV too low for F in three fluorites, and 0.06 for Ag in AgBr; the highest of those barriers is about 1.0 eV; none of those tests was on a magnet."}, "notes": ["The barrier is the least energy, above the lowest form of one isolated interstitial, at which the hops that were found join into one network in three directions. The energy to make the interstitial, its binding to other defects, and zero-point motion are left out.", "The potential's own figures and the hops' lengths come from structures that the learned potential PET-OMat relaxed and DFT didn't. The potential was trained on PBE, and has no notion of charge.", "The search follows a limited number of forms and hops, and can miss a lower path.", "Fixed settings of the search for hops, unless a run says otherwise: BFGS relaxes the defect's forms to 0.015 eV/Å or for 150 steps, whichever comes first. Each hop is first relaxed halfway along, in up to 5 of the roomiest ways past the atoms in between. Only hops that may bear on a barrier, and a few more, get a band, by one of those ways. Another way gets one only if its middle lies below that band's top, so a lower way can be missed. A band starts with 5 to 9 images between its ends, and has springs of 1 eV/Å² and the improved tangent. FIRE moves it to 0.3 eV/Å or for 25 steps, and then, with its top image climbing and looser limits for the others, to 0.04 eV/Å or for 80 steps. A band that passes a resting place is split there. A top image that hasn't settled is then moved on its own, by BFGS. A hop is given up if its ends relax to other places, if over 0.12 eV/Å is left on its top image, or if an atom jumps over 2.2 Å between images. In a larger cell BFGS relaxes each form and saddle to 0.01 eV/Å or for 110 steps, with a saddle kept from moving along its unstable mode, or along its band if none is found. It counts as lost there if its fastest atom's distance to one of its 4 nearest neighbours changes by over 0.3 Å. Any band still running 120 minutes into the search is stopped, and so is any relaxation at 180 minutes.", "Fixed settings of the denser bands in PET-OMat: up to 12 hops that still have no saddle, and may decide the easiest path or the barrier that was asked for, get such bands from two starts, and keep the lower. Those have 7 to 35 images between their ends, whatever number the run has set, and springs of 5 eV/Å². FIRE moves them whole for up to 250 steps, and only then do their top images climb, by BFGS. They are given up 220 minutes into the search, and in this potential the search's other two limits on time are 180 minutes longer than usual.", "Fixed settings of DFT's correction of a hop: it takes up to 10 quasi-Newton steps, which start from the potential's force constants and move no atom over 0.2 Å. They end once the next is predicted to change the energy by under 0.02 eV, or 0.06 after the last that is allowed, and that change is added. A saddle whose first forces reach 0.15 eV/Å (rms) is also tested by a step off it, if any step is left.", "The remaining notes are on the crystal's structure and ground state.", "The measured crystal that matches it was made under high pressure, and may be only metastable at normal pressure.", "In our tests on oxides, the gap in r²SCAN with a U missed measured ones by 0.5 eV on average, and was about as often too wide as too narrow.", "r²SCAN+U can choose the wrong magnetic order, or give one to a crystal that really has none."], "caution": "Some of these results are doubtful; see the notes after them.", "structure": {"cell": {"a": 4.628, "c": 14.55}, "sites": [["V", "6b", 0, 0, 0], ["B", "6a", 0, 0, 0.25], ["O", "18e", 0.2976, 0, 0.25]], "relaxed_in": "r²SCAN+U (U = 1 eV on V)", "starting_structure": "a measured one from the Crystallography Open Database"}, "values": {"barrier_in_all_three_directions_eV": 1.35, "hops_calculated_in_DFT": [{"between": "two like interstitial sites", "atoms_move_by_Å": [2.68, 2.68], "saddle_above_the_lowest_form_eV": 1.14}, {"between": "two like interstitial sites", "atoms_move_by_Å": [2.21, 2.21], "saddle_above_the_lowest_form_eV": 1.35}], "neighbours_of_the_ion_that_moves_farthest": {"at_the_limiting_saddle": "3 O at 1.78 to 1.82 Å and 4 B at 2.57 to 2.81 Å", "nearest_other_atom_there": "V at 2.28 Å", "nearest_O_there_had_they_not_moved": "1.61 to 1.67 Å"}, "by_the_learned_potential_alone": {"barrier_in_all_three_directions_without_size_correction_eV": 1.86, "energies_along_the_limiting_hop_without_size_correction_eV": [0.0, 0.59, 1.55, 1.86, 1.4, 0.36, 0.0], "limiting_hop_bows_by_Å": 0.0}}, "ground_state": {"method": "r²SCAN+U", "program": "dft", "energy_above_hull_meV_per_atom": 0, "magnetic_order": "ferromagnetic"}, "notes_on_the_results": {"notes": ["The supercell has 80 atoms and repeats every 9.3 Å, with the crystal's lattice held. The interstitial is made by adding V³⁺, against a uniform background charge, so no polaron goes with it. A real interstitial may take a lower charge than that.", "As the potential relaxes it in this supercell, without DFT, the interstitial is at (0.00, 0.00, 0.15), with 1 B at 1.99 Å and 6 O at 2.00 to 2.10 Å.", "The barrier isn't corrected for the strain between the defect and its periodic copies, which is often worth 0.1 eV. The potential's correction, from a cell of 320 atoms (14.4 Å), wasn't applied, since the potential misses r²SCAN+U's energy for a form or saddle here by over 0.2 eV. With the larger cell's energies, the potential's own barrier would go from 1.86 to 1.65 eV. No elastic band was run there, and its forms and saddles were only relaxed again, so one of them may have turned into another. By a sum over point charges, the charge's interaction with its copies makes the barrier too high by about 0.7 eV divided by the static permittivity, which wasn't calculated.", "The supercell's net moment is 34.0 μB with the interstitial at rest, and 32.0 at the saddle, where the moving V has 0.7. Each was started from one pattern of spins, and other states of the spins or orbitals, which weren't searched, could shift the barrier.", "On the potential's interstitial and saddle, r²SCAN+U found forces of 0.51 eV/Å (rms). Relaxing them in r²SCAN+U moved atoms by up to 0.16 Å. That took 3 steps for the interstitial and 5 steps for the saddle.", "Of 9 candidate hops, the potential has a finished band for each. With no correction for the cell's size, it has the limiting hop's top at 1.86 eV. The lowest hops that this calculation left to the potential are one of 2.70 Å, with its top at 1.84 eV; one of 3.61 Å along ⟨2 −2 1⟩, at 2.48 eV by a path that bows 2.3 Å; one of 3.33 Å, at 2.49 eV.", "No barrier is given for the easiest path, since DFT didn't settle the saddle in 10 steps from the learned potential's structure.", "For such a defect a potential can be much farther from DFT than for a simple ion in a salt. To the potential this lattice is squeezed, with a mean pressure of 9.2 GPa, which can shift its own values. PET-OMat learned the oxides and fluorides of V with a Hubbard U. PET-OMat takes no spins as input, and learned mostly from parallel ones.", "In the supercell the potential has 1.62 eV for the saddle that limits its own easiest path, and on the same structures, with no atom moved, a second potential, MACE-MPA-0, has 1.18 eV."]}, "run_times": {"this_property": ["The learned potential PET-OMat, relaxations and nudged elastic bands for an interstitial's hops, then single points of the smaller cell in MACE-MPA-0 (81 atoms, at least 9 paths, minima and saddles relaxed again with 321 atoms): 2.3 h on 16 vCPUs (AMD EPYC).", "The learned potential PET-OMat, finite-difference Hessian to precondition DFT's steps, 3 runs (81 atoms): 42 to 57 s each on 4 vCPUs (Intel Xeon), summing to 2.5 min.", "r²SCAN+U single point, 14 runs (81 atoms, 1 k-point, spin-polarised, charged cell): 52 to 93 s each on 4 vCPUs, summing to 16 min.", "Together these used 38 vCPU-hours."]}}